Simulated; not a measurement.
{"formula": "La3NiGa5", "space_group": "P-62m", "property": "plasma frequency and Fermi velocity", "method": {"name": "r²SCAN", "program": "The DFT code and BoltzTraP2 26.3.1", "known_error": "In our tests on 28 metals, its plasma frequencies missed the measured ones by 13% in the median and were mostly too high, most of all in the magnets Fe and FeSn, at 1.7 and 2.6 times the measured."}, "notes": ["BoltzTraP2 interpolated the bands from 231 irreducible k-points. The sums over the Fermi surface are at 300 K, without spin–orbit coupling. The plasma frequency is Drude's, unscreened. All electrons are taken to have one mean free path λ, which isn't calculated. Correlations that make electrons heavier are left out."], "values": {"plasma_frequency_eV": 2.4, "rms_fermi_velocity_1e5_m_per_s": 3.1, "resistivity_times_mean_free_path_1e-16_ohm_m2": 28.1, "lowest_plasma_frequency_eV": 2.33, "highest_plasma_frequency_eV": 2.44, "resistivity_times_mean_free_path_along_best_axis_1e-16_ohm_m2": 24.2, "resistivity_times_mean_free_path_along_worst_axis_1e-16_ohm_m2": 30.5}, "structure": {"cell": {"a": 7.22, "c": 4.425}, "sites": [["La", "3f", 0.397, 0, 0], ["Ni", "1a", 0, 0, 0], ["Ga", "2d", "1/3", "2/3", 0.5], ["Ga", "3g", 0.7749, 0, 0.5]], "relaxed_in": "r²SCAN", "starting_structure": "a calculated one from the Open Quantum Materials Database"}, "ground_state": {"method": "r²SCAN", "program": "dft", "energy_above_hull_meV_per_atom": 125, "magnetic_order": "none"}, "notes_on_the_results": {"notes": ["The plasma frequency is 2.44 eV in the ab plane and 2.33 along c, with a root mean square of 2.40. On their own k-mesh, these sums have 0.51 states per eV and atom at the Fermi level.", "The resistivity times λ is 30.5 × 10⁻¹⁶ Ω m² in the ab plane and 24.2 along c, with a harmonic mean of 28.1."]}, "run_times": {"this_property": ["r²SCAN single point with band energies, 2 runs (9 atoms, 324 k-points): 49 s (bands at 48 k-points) and 69 s (bands at 96 k-points) on 4 vCPUs (Intel Xeon).", "r²SCAN single point with band energies, 3 runs (9 atoms, 324 k-points): from 21 s (bands at 231 k-points) to 25 s (bands at 320 k-points) on 16 vCPUs, summing to 67 s.", "BoltzTraP2, band interpolation and Boltzmann transport, 3 runs (9 atoms, 6 bands): from 2 s (48 irreducible k-points) to 4 s (231 irreducible k-points) on 4 vCPUs (AMD EPYC), summing to 8 s.", "Together these used 26 vCPU-minutes."]}}